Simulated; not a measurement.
{"formula": "LaFe2GeSi", "space_group": "I4mm", "property": "magnetic ordering temperature, exchange couplings and magnons", "method": {"name": "r²SCAN linear response, with a classical Monte Carlo", "program": "The DFT code and UppASD 6.0.2"}, "notes": ["These values belong to the calculated collinear order, which may well not be the real one, and another order would have others.", "The spins are turned slightly, with all the electrons free to relax, and the energy is mapped on E = −Σ J e·e over pairs of unit vectors, so a positive J favours parallel spins.", "The Curie–Weiss temperature is much rougher than an ordering temperature, and can have the wrong sign where couplings compete.", "A coupling's neighbours are the number of such pairs that an atom of its first site has, on average.", "The remaining notes are on the crystal's structure and ground state.", "r²SCAN puts the magnetic metals Cr, Fe and Co too low in energy beside many of their compounds, so one that has been made can seem unstable, most of all where that element is among its competing phases.", "r²SCAN can give a metal moments that are too large, or that the real one lacks, and can choose the wrong order."], "caution": "Some of these results are doubtful; see the notes after them.", "values": {"curie_temperature_K": 708, "mean_field_temperature_K": 1150, "curie_weiss_temperature_K": 1150, "model_keeps_the_order": true, "magnon_bandwidth_meV": 499, "mean_spins_with_what_they_induce_μB": {"Fe": 2.62}, "chief_couplings": [{"pair": "Fe–Fe", "distance_Å": 2.87, "neighbours": 4, "J_meV": 74.8}, {"pair": "Fe–Fe", "distance_Å": 4.05, "neighbours": 4, "J_meV": -9.2}, {"pair": "Fe–Fe", "distance_Å": 5.73, "neighbours": 4, "J_meV": 9.0}, {"pair": "Fe–Fe", "distance_Å": 6.1, "neighbours": 8, "J_meV": -2.3}, {"pair": "Fe–Fe", "distance_Å": 6.74, "neighbours": 8, "J_meV": 4.8}]}, "structure": {"cell": {"a": 4.055, "c": 10.778}, "sites": [["La", "2a", 0, 0, 0], ["Fe", "4b", 0, 0.5, 0.244], ["Ge", "2a", 0, 0, 0.3791], ["Si", "2a", 0, 0, 0.6214]], "relaxed_in": "r²SCAN", "starting_structure": "a guess, made by putting other elements into a known structure and scaling its cell"}, "ground_state": {"method": "r²SCAN", "program": "dft", "energy_above_hull_meV_per_atom": 72, "magnetic_order": "ferromagnetic"}, "notes_on_the_results": {"notes": ["In this calculation it is a metal.", "All of one atom's couplings add up to: Fe +298 meV. The model fades them out between 12 and 24 Å, and each sum is of the faded ones, though the chief couplings are given whole.", "In the model this order is stable against every small turn, so no spiral, canting or other order lies lower.", "The magnons are from linear spin-wave theory without anisotropy, and the stiffness D of ħω = Dq² is 435 meV Å², the geometric mean of three principal values that run from 270 to 550. That is an exchange stiffness A of 10 pJ/m. But the long waves depend too much on distant couplings for that to be given as a value. The higher magnons would be broadened by the electrons' spin flips.", "The response is on a k-mesh of 1,125 points, with a smearing of 0.1 eV.", "A metal's distant couplings converge slowly. In our test on 142 metals of up to 16 atoms, by the force theorem, a k-mesh 1.5 times as fine, with the couplings faded out by 36 Å, changed the mean-field temperature by a median 1%. It changed those stiffnesses and magnon speeds that we would give as values by a median 3%, and one in ten by over 14%, and it reversed the order's stability against small turns in 9 of the metals."]}, "run_times": {"this_property": ["r²SCAN single point (5 atoms, 200 k-points, spin-polarised, light settings): 8 s on 4 vCPUs (AMD EPYC).", "r²SCAN single point with exchange couplings (5 atoms, 1,125 k-points, spin-polarised): 10 min on 8 vCPUs (Intel Xeon).", "UppASD, classical Heisenberg Monte Carlo temperature scan with the model's ground state and spin waves (2 spins and 1,332 couplings per cell, supercells of some thousands of spins): 11 min on 4 vCPUs (Intel Xeon).", "Together these used 2.1 vCPU-hours."]}}